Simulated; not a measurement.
{"formula": "C18H24N2O4", "space_group": "P-1", "property": "effective masses", "method": {"name": "r²SCAN+rVV10 without spin–orbit coupling or phonons, as the bare bands' conductivity masses, averaged over each edge's carriers at 300 K", "program": "The DFT code and BoltzTraP2 26.3.1"}, "notes": ["A carrier's mass is the harmonic mean over directions.", "The distance to the next band is the least at one k-point, among the states within 0.1 eV of the edge.", "A density-of-states mass gives the effective density of states at 300 K, and can lie under the conductivity mass where a band isn't parabolic.", "Values are capped at 50 mₑ. A heavier mass is only rough, and the interpolation's noise can make it far too light.", "Coordinates of k are in the reciprocal axes of the conventional cell.", "The remaining notes are on the crystal's structure and ground state.", "In a crystal of molecules, the gap in r²SCAN+rVV10 was typically 35 to 45% narrower than by G₀W₀ in our tests."], "caution": "Some of these results are doubtful; see the notes after them.", "values": {"electron_mass_mₑ": 3.9, "electron_masses_by_direction_mₑ": {"at 3° from b": 2.1, "at 9° from the normal to the bc plane": 3.9, "at 5° from the normal to the ab plane": 25}, "electron_density_of_states_mass_mₑ": 4.2, "effective_density_of_conduction_states_at_300_K_per_cm3": 2.2e+20, "conduction_bottom_at": "zone-boundary point k = (0, 0.5, 0.5)", "distance_to_the_next_conduction_band_eV": 0.19, "hole_mass_mₑ": 15, "hole_masses_by_direction_mₑ": {"at 4° from [110]": 8.5, "at 18° from [01−1]": 13, "at 23° from [1−10]": "over 50"}, "hole_density_of_states_mass_mₑ": 13, "effective_density_of_valence_states_at_300_K_per_cm3": 1.2e+21, "valence_top_at": "zone-boundary point k = (0, 0, 0.5)", "distance_to_the_next_valence_band_eV": 0.01}, "structure": {"cell": {"a": 6.765, "b": 6.911, "c": 10.494, "alpha": 77.27, "beta": 72.81, "gamma": 60.89}, "sites": [["C", "2i", 0.0547, 0.4367, 0.1681], ["C", "2i", 0.0712, 0.056, 0.5035], ["C", "2i", 0.1653, 0.9738, 0.6298], ["C", "2i", 0.1909, 0.5519, 0.1714], ["C", "2i", 0.2258, 0.7052, 0.0676], ["C", "2i", 0.2856, 0.0938, 0.6522], ["C", "2i", 0.2886, 0.5087, 0.2805], ["C", "2i", 0.352, 0.8078, 0.0775], ["C", "2i", 0.412, 0.619, 0.2825], ["H", "2i", 0.0254, 0.606, 0.7307], ["H", "2i", 0.027, 0.9858, 0.719], ["H", "2i", 0.0351, 0.7633, 0.5003], ["H", "2i", 0.0807, 0.4603, 0.8876], ["H", "2i", 0.1553, 0.7469, 0.9794], ["H", "2i", 0.1691, 0.2816, 0.1201], ["H", "2i", 0.2158, 0.0243, 0.4158], ["H", "2i", 0.2659, 0.3934, 0.3653], ["H", "2i", 0.2899, 0.7973, 0.6295], ["H", "2i", 0.3792, 0.9279, 0.9977], ["H", "2i", 0.4312, 0.1081, 0.7832], ["H", "2i", 0.4867, 0.5938, 0.3669], ["O", "2i", 0.3174, 0.2411, 0.5746], ["O", "2i", 0.3531, 0.0218, 0.7675], ["N", "2i", 0.4435, 0.7673, 0.1833]], "relaxed_in": "r²SCAN+rVV10", "starting_structure": "a measured one from the Crystallography Open Database"}, "ground_state": {"method": "r²SCAN+rVV10", "program": "dft", "energy_above_hull_meV_per_atom": 131, "magnetic_order": "none"}, "notes_on_the_results": {"notes": ["Holes, whose edge lies at the zone-boundary point k = (0, 0, 0.5): 8.53 mₑ at 4° from [110], 12.8 at 18° from [01−1] and 160 at 23° from [1−10], with a harmonic mean of 14.9. Their density-of-states mass, with all bands and valleys, is 13.1 mₑ. At the edge's own wavevector, the next band lies 0.14 eV lower. Among the states within 0.1 eV of the edge, that vertical distance falls to about 0.01 eV.", "HSE06 puts the valence top at zone-boundary point k = (0.5, 0.5, 0), so the holes' masses may differ from these.", "The remaining notes are on the crystal's structure and ground state.", "Its volume ends 8% smaller than in the measured structure from which it began. The calculation leaves out thermal and zero-point expansion.", "The crystal's relaxation began in space group P1 with 48 atoms in the primitive cell, and ended within 0.03 Å of the higher symmetry of space group P-1."], "on_the_method": {"known_error": "We have no test on crystals of molecules or on bands as narrow as its electrons' and holes', whose masses depend strongly on the functional, and whose real carriers often hop as small polarons."}}, "run_times": {"this_property": ["r²SCAN+rVV10 single point with band energies, 5 runs (48 atoms, 24 k-points): from 7 s (bands at 1 k-point) to 49 s (bands at 320 k-points) on 16 vCPUs (AMD EPYC), summing to 2.6 min.", "BoltzTraP2, band interpolation and Boltzmann transport (48 atoms, 6 bands, 340 irreducible k-points): 4 s on 4 vCPUs (AMD EPYC).", "Together these used 42 vCPU-minutes."]}}